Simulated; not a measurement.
{"formula": "HfZr4O", "space_group": "C2/c", "property": "optical response and colour of a metal", "method": {"name": "r²SCAN", "program": "dft", "known_error": "In our tests on 21 metals, its reflectance near 633 nm missed the measured one by 4 percentage points in the median, but by 19 to 28 in copper, TiN and AuAl₂, and in an earlier test by 38 in VN."}, "notes": ["The spectrum is that of independent particles, without local fields or spin–orbit coupling. The free electrons' damping isn't calculated, but taken as 0.1 eV. The transitions between bands are smeared by 0.1 eV, and their lifetimes, which would smooth peaks and dips, are left out.", "A reflectance is a flat surface's at normal incidence, and the colour is that of its mirror reflection in daylight. They and ε are means over polarisations. The film is free-standing and has that mean ε, and the sunlight is AM1.5G. The sphere is far smaller than the wavelength, and a value for a range is a mean over photon energy.", "The lowest plasmon is taken as the first energy at which ε₁ rises through zero with an ε₂ under 2, or under 5 if that zero is sharp. The strongest peak of energy loss can lie far higher. Over 8 eV ε₁ often grazes zero, so the plasmon can be many eV wide, and another zero could have counted. Its energy hasn't been tested against measurement."], "values": {"unscreened_plasma_energy_of_free_electrons_eV": 2.16, "least_unscreened_plasma_energy_over_polarisations_eV": 1.81, "polarisation_of_plasmon_and_onset": "in the direction in which the crystal conducts best", "lowest_plasmon_eV": 15.84, "interband_onset_eV": null, "reflectance_percent": {"450 nm": 56, "550 nm": 56, "633 nm": 56, "650 nm": 56}, "permittivity_at_633_nm": {"ε1": 3.1, "ε2": 25}, "interband_ε2": {"0.5 eV": 63, "0.75 eV": 50, "1 eV": 39, "1.25 eV": 31, "1.5 eV": 26, "2 eV": 24, "3 eV": 15, "5 eV": 7.9}, "colour_CIELAB": {"L*": 79, "a*": 0, "b*": 0, "C*": 0}, "sunlight_absorbed_by_an_opaque_piece_percent": 42, "daylight_through_a_10_nm_film_percent": 19, "width_of_hyperbolic_range_eV": 0.0, "absorption_of_a_small_sphere_in_water_um2_per_um3": {"400 to 700 nm": 13, "700 to 1350 nm": 4.5}, "mean_interband_ε2_from_800_to_2500_nm": 40}, "structure": {"cell": {"a": 14.233, "b": 5.654, "c": 6.08, "beta": 104.61}, "sites": [["Hf", "4e", 0, 0.0855, 0.25], ["Zr", "8f", 0.0995, 0.4111, 0.9483], ["Zr", "8f", 0.2021, 0.0786, 0.6532], ["O", "4c", 0.25, 0.25, 0]], "relaxed_in": "r²SCAN", "starting_structure": "a calculated one from the Alexandria database"}, "ground_state": {"method": "r²SCAN", "program": "dft", "energy_above_hull_meV_per_atom": 24, "magnetic_order": "none"}, "notes_on_the_results": {"notes": ["The free electrons' plasma energy is 2.16 eV (2.6 at 36° from c, 1.9 at 50° from a and 1.8 along b). The plasmon is given for light polarised in the direction in which the crystal conducts best. That polarisation's ε₁ first rises through zero at 0.33 eV, but with an ε₂ of 108 that is too damped to count as a plasmon. The lowest zero that is sharp, or has little loss, is the plasmon at 15.84 eV.", "For light polarised in the direction in which the crystal conducts best, the ε₂ of the transitions between bands is already over 1 at 0.3 eV, the lowest energy that is looked at, so no onset is given. A clear window, in which it stays under 1 just above the plasmon, is looked for only where the plasmon lies under 5 eV.", "At 633 nm, by axis, ε is −3.4 + 23i at 31° from c, 6.2 + 26i along b and 6.4 + 25i at 46° from a. Depending on the polarisation, the reflectance runs from 54 to 58%, a contrast of 4 points.", "The absorption of a small sphere of it in water has no strong, clear peak between 0.5 and 5 eV, but rises to 65 μm² per μm³ by 5 eV. The sphere's plasmon needs ε₁ near −3.5 and a small ε₂.", "From 0.69 eV to 2.60 eV, ε₁ is negative for one polarisation and positive for another, and that is the widest of several such stretches. But to count as hyperbolic it has to be larger in size than ε₂ in both, and no such range is 0.05 eV wide. Within that stretch it comes nearest at 1.28 eV, where ε is −11 + 34i at 37° from c and 11 + 28i at 52° from a."]}, "run_times": {"this_property": ["r²SCAN single point with independent-particle optics (12 atoms, 240 k-points, 119 empty bands): 40 min on 16 vCPUs (AMD EPYC)."]}}